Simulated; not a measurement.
{"formula": "Ca2ZnP2", "space_group": "P2_1/c", "property": "orbital make-up of the electronic states", "method": {"name": "r²SCAN, with Löwdin's projections of the states", "program": "our DFT code", "known_error": "In our tests on 61 crystals, our DFT code and VASP agreed within 0.05 eV on a centre and 1 point on a share nine times in ten, but another choice of orbitals often changes a share by 10 to 60% of itself, and typically moves a centre by 0.1 eV, or by 0.3 for an early metal's d and 0.7 for a metal's p."}, "notes": ["Our DFT code projects the states on free atoms' orbitals, made orthogonal by Löwdin's method, and our own script averages over energy, so counts and shares are approximate.", "A shell's centre is the mean energy of the middle 80% of its filled states, over all its element's atoms, and its marks are the means around their 10% and 90% points. Its count includes its share of the bonds, so a formally empty shell has one too.", "In our tests against measurement (in arXiv:1505.05245 and arXiv:2007.11150), r²SCAN put the d states of Zn and Cd 1.6 to 3.2 eV too high.", "Energies are from the valence-band top, and states are counted down to −17 eV. A shell may have gaps between its marks, so its centre is a mean and needn't be a level. Weight in a distant band can pull a mark far out, and the centre too.", "The shares of the highest filled and the lowest empty state are means over any states that are degenerate with them. Those within 0.3 eV can differ, since a flatter band nearby can outweigh that state.", "The rest of the states lies in shells that aren't named, such as most elements' outer s, or in no orbital, as between the atoms. Most metals' empty p shells aren't projected on, so their neighbours' counts and shares take in part of that weight.", "The empty d shell of Ca is projected on for the shares, and not for the counts.", "The d shell of Ca is wide enough to take in part of the neighbours' states, so its weight in the filled states can be too high.", "The remaining notes are on the crystal's structure and ground state.", "The gap in r²SCAN is typically 20 to 30% too narrow, by our tests."], "values": {"filled_shells": {"Zn 3d": {"electrons_per_atom": 10.0, "centre_eV": -7.21, "lower_mark_eV": -7.4, "upper_mark_eV": -7.0}, "P 3p": {"electrons_per_atom": 4.9, "centre_eV": -1.99, "lower_mark_eV": -4.3, "upper_mark_eV": -0.7}}, "shares_within_0.3_eV_of_the_valence_band_top_percent": {"P 3p": 85, "Ca 3d": 9, "Zn 3d": 3, "the rest": 3}, "shares_within_0.3_eV_of_the_conduction_band_bottom_percent": {"Ca 3d": 62, "P 3p": 8, "the rest": 30}, "shares_of_the_highest_filled_state_percent": {"P 3p": 86, "Ca 3d": 10, "Zn 3d": 3, "the rest": 2}, "shares_of_the_lowest_empty_state_percent": {"Ca 3d": 61, "P 3p": 11, "the rest": 27}}, "structure": {"cell": {"a": 8.564, "b": 7.24, "c": 7.089, "beta": 94.09}, "sites": [["Ca", "4e", 0.0855, 0.2397, 0.0157], ["Ca", "4e", 0.3433, 0.6921, 0.974], ["Zn", "4e", 0.3772, 0.0899, 0.8351], ["P", "4e", 0.1355, 0.5635, 0.2484], ["P", "4e", 0.3923, 0.1043, 0.2039]], "relaxed_in": "r²SCAN", "starting_structure": "a calculated one from the Alexandria database"}, "ground_state": {"method": "r²SCAN", "program": "our DFT code", "energy_above_hull_meV_per_atom": 30, "magnetic_order": "none"}, "notes_on_the_results": {"notes": ["The remaining notes are on the crystal's structure and ground state.", "The crystal lies 30 meV per atom above another structure of this formula, one built by analogy with a form of Ca₂CdP₂, in space group Cmc2_1."]}, "run_times": {"this_property": ["Our DFT code, r²SCAN single point with density of states, 2 runs (20 atoms, 48 k-points, 448-point k-mesh for the density of states): 39 to 48 s each on 16 vCPUs (AMD EPYC).", "Of these, the runs added for the analysis of the shells (methods run: r²SCAN) used 13 vCPU-minutes.", "Of these, the runs added for the analysis of the band edges (methods run: r²SCAN) used 10 vCPU-minutes.", "A calculation may also rest on runs that weren't added for it."]}}